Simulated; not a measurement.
{"formula": "Li12Mo5O17", "space_group": "P-1", "property": "magnetic ground state among collinear orders", "method": {"name": "r²SCAN+U (U = 2.7 eV on Mo)", "program": "dft", "known_error": "On oxides and halides with a U in our tests, it told rightly whether a magnet has a net moment or is an antiferromagnet in 158 of 184, missed measured ordered moments by 0.3 μB on average, and gave an order to 10 of 11 that really have none. Its competing phases and elements may have used any of our builds. Put on one zero, their energies agreed within 0.13 meV per atom in nine of ten, but about one magnetic run in fifty ended in another state."}, "notes": ["The moments are spins alone, and a site's is that within a sphere whose radius is about 0.4 of its atom's shortest bond. That holds only a third to three quarters of a 4d or 5d ion's spin.", "A label such as Mo1 counts that element's sites, in the structure's order.", "The gap in r²SCAN+U may be too narrow, but a U on Mo or W can also open a gap in a crystal that is really a metal."], "caution": "Some of these results are doubtful; see the notes after them.", "values": {"magnetic_order": "ferrimagnetic", "kind_of_order_is_decided_in_this_method": false, "net_moment_μB_per_formula_unit": 1.0, "magnetisation_T": 0.037, "site_moments_μB": {"Mo1": 0.46, "Mo2": [0.95, -0.95], "Mo3": [0.96, -0.96], "Mo4": [0.46, -0.46], "Mo5": [0.98, -0.98], "O1": [0.04, -0.04], "O2": 0.02, "O3": [0.03, -0.03], "O5": 0.08, "O6": [0.01, -0.01], "O7": [0.04, -0.01], "O8": [0.04, 0.0], "O10": [0.03, -0.03], "O11": [0.07, -0.07], "O14": [0.04, -0.04], "O15": [0.04, -0.04], "O16": -0.04, "O17": [0.03, -0.03]}, "list_of_orders": [{"order": "spins opposed in none of the Mo3–Mo5 pairs at 3.04 Å, all of the Mo2–Mo2 pairs at 3.08 Å, none of the Mo2–Mo4 pairs at 4.24 Å, all of the Mo1–Mo2 pairs at 4.27 Å and none of the Mo1–Mo1 pairs at 4.79 Å", "energy_meV_per_magnetic_atom": -13.6}, {"order": "spins opposed in none of the Mo3–Mo5 pairs at 3.04 Å, all of the Mo2–Mo2 pairs at 3.08 Å, all of the Mo2–Mo4 pairs at 4.24 Å, all of the Mo1–Mo2 pairs at 4.27 Å and none of the Mo1–Mo1 pairs at 4.79 Å", "energy_meV_per_magnetic_atom": -13.6}, {"order": "spins opposed in none of the Mo3–Mo5 pairs at 3.04 Å, all of the Mo2–Mo2 pairs at 3.08 Å, none of the Mo2–Mo4 pairs at 4.24 Å, all of the Mo1–Mo2 pairs at 4.27 Å and all of the Mo1–Mo1 pairs at 4.79 Å", "energy_meV_per_magnetic_atom": -13.4}, {"order": "the ground state's order (spins opposed in all of the Mo3–Mo5 pairs at 3.04 Å, all of the Mo2–Mo2 pairs at 3.08 Å, none of the Mo2–Mo4 pairs at 4.24 Å, half of the Mo1–Mo2 pairs at 4.27 Å and none of the Mo1–Mo1 pairs at 4.79 Å)", "energy_meV_per_magnetic_atom": -9.9}, {"order": "parallel spins", "energy_meV_per_magnetic_atom": 0}]}, "structure": {"cell": {"a": 6.544, "b": 9.037, "c": 11.516, "alpha": 100.88, "beta": 96.71, "gamma": 107.34}, "sites": [["Li", "2i", 0.0178, 0.1639, 0.0725], ["Li", "2i", 0.0481, 0.6655, 0.5785], ["Li", "2i", 0.0941, 0.4768, 0.2135], ["Li", "2i", 0.1066, 0.9797, 0.7267], ["Li", "2i", 0.1675, 0.8064, 0.3717], ["Li", "2i", 0.2035, 0.6316, 0.0121], ["Li", "2i", 0.2947, 0.7734, 0.8216], ["Li", "2i", 0.3488, 0.6047, 0.4444], ["Li", "2i", 0.3813, 0.0991, 0.9618], ["Li", "2i", 0.4267, 0.9184, 0.5972], ["Li", "2i", 0.4326, 0.4181, 0.106], ["Li", "2i", 0.4702, 0.7311, 0.2519], ["Mo", "2i", 0.1663, 0.3174, 0.8795], ["Mo", "2i", 0.223, 0.1323, 0.5176], ["Mo", "2i", 0.2516, 0.4561, 0.6585], ["Mo", "2i", 0.2833, 0.9552, 0.1596], ["Mo", "2i", 0.3085, 0.2762, 0.3033], ["O", "2i", 0.0073, 0.2453, 0.2487], ["O", "2i", 0.0407, 0.0834, 0.8902], ["O", "2i", 0.0457, 0.5755, 0.3953], ["O", "2i", 0.1133, 0.9123, 0.5419], ["O", "2i", 0.1256, 0.3962, 0.0356], ["O", "2i", 0.1591, 0.7312, 0.1856], ["O", "2i", 0.193, 0.2346, 0.6946], ["O", "2i", 0.2265, 0.5304, 0.8394], ["O", "2i", 0.2373, 0.0423, 0.3367], ["O", "2i", 0.2795, 0.356, 0.4789], ["O", "2i", 0.2935, 0.8745, 0.9957], ["O", "2i", 0.3468, 0.182, 0.1356], ["O", "2i", 0.3619, 0.6797, 0.6358], ["O", "2i", 0.4153, 0.507, 0.2802], ["O", "2i", 0.4371, 0.0167, 0.78], ["O", "2i", 0.4458, 0.3279, 0.9203], ["O", "2i", 0.4789, 0.8343, 0.4289]], "relaxed_in": "r²SCAN+U (U = 2.7 eV on Mo)", "starting_structure": "a calculated one from the Materials Project"}, "ground_state": {"method": "r²SCAN+U", "program": "dft", "energy_above_hull_meV_per_atom": 28}, "notes_on_the_results": {"notes": ["By their coarse meshes of k-points, the list's energies can be several meV off.", "The magnetic order is undecided, since the lowest states are too close to rank with confidence. One of them has opposed spins and no net moment, and the values are for another. Spins are opposed in all of the Mo4–Mo5 pairs at 3.00 Å and in all of the Mo2–Mo3 pairs at 3.01 Å. The pairs that O bridges at over 140° are Mo–O–Mo at 4.21 Å (176°) and 4.24 Å (175°), all parallel; and Mo–O–Mo at 4.29 Å (174°), half opposed.", "No state is clearly lower than this one, of those found from 55 collinear starts. The list's distances and energies, per Mo, are from rougher runs with fewer k-points, on the structure relaxed from parallel spins. With the two compared states relaxed and with the full k-points, this state lies 33 meV per Mo below parallel spins. The gap depends on the order: in r²SCAN+U and on the same k-points, another state, with opposed spins and no net moment, has a gap that is 0.09 eV wider. The list leaves out further states, from −13.4 up.", "In its magnetic order, a distortion shifts atoms by up to 0.02 Å, which is averaged out in the structure that is given.", "The electrons with a U may settle in several states, and this is the lowest that a search found in this cell.", "A U works against bonds between atoms of Mo or W, and favours moments in their place. In our tests the U stretched the Mo–Mo pairs of four halides 0.6 to 0.7 Å beyond their measured lengths, which r²SCAN alone missed by 0.2 to 0.3. It stretched two other crystals' by 0.2, and left several as they were. In this crystal, atoms of Mo or W have moments, and their polyhedra share edges or faces. Not all such neighbours really bond. But if these do, their moments, their couplings and the gap may be false, and a form with shorter bonds may be more stable. An oxide may also seem much more stable than it is: of 36 with such moments, the U lowered the energy above the hull in 28, and by over 100 meV per atom in 11."]}}